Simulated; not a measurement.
{"formula": "AgNp2I8", "space_group": "C2/m", "property": "magnetic ordering temperature, exchange couplings and magnons", "method": {"name": "r²SCAN linear response, with a classical Monte Carlo", "program": "The DFT code and UppASD 6.0.2", "known_error": "Our tests had too few crystals with such spins to give its error, but a weak ferromagnet's temperature can be over ten times too high."}, "notes": ["These values belong to the calculated collinear order, which may well not be the real one, and another order would have others.", "The spins are turned slightly, with all the electrons free to relax, and the energy is mapped on E = −Σ J e·e over pairs of unit vectors, so a positive J favours parallel spins.", "The response is on a k-mesh of 270 points, with 122 empty bands and a smearing of 0.1 eV.", "The Curie–Weiss temperature is much rougher than an ordering temperature, and can have the wrong sign where couplings compete.", "An element's sites are numbered as they come in the structure.", "The remaining notes are on the crystal's structure and ground state.", "A partly filled 5f shell has several states in r²SCAN, and a calculation can end in one that is up to 0.1 eV per atom above the lowest, with another gap and another ranking of the magnetic orders.", "The ground state's moments on neptunium are the spins alone, without the orbital moments that spin–orbit coupling brings. The real moments on neptunium, and their order, may be quite different, or they may vanish.", "Without a U, r²SCAN+rVV10 can turn an insulating oxide or halide with moments into a metal.", "r²SCAN+rVV10 can give a metal moments that are too large, or that the real one lacks, and can choose the wrong order."], "caution": "Some of these results are doubtful; see the notes after them.", "values": {"curie_temperature_K": null}, "structure": {"cell": {"a": 23.254, "b": 4.256, "c": 8.321, "beta": 85.96}, "sites": [["Ag", "2a", 0, 0, 0], ["Np", "4i", 0.3402, 0, 0.3126], ["I", "4i", 0.1037, 0, 0.4719], ["I", "4i", 0.1387, 0, 0.9741], ["I", "4i", 0.2652, 0, 0.6832], ["I", "4i", 0.4863, 0, 0.2288]], "relaxed_in": "r²SCAN+rVV10", "starting_structure": "a calculated one from the Alexandria database"}, "ground_state": {"method": "r²SCAN+rVV10", "program": "dft", "energy_above_hull_meV_per_atom": 0, "magnetic_order": "ferromagnetic", "kind_of_order_is_decided_in_this_method": false}, "notes_on_the_results": {"notes": ["Because of the f moments of Np, none of the figures below is given as a value.", "An oxide or a halide without a gap is often a false metal, whose couplings can be far from the real crystal's.", "In this calculation it is a metal. Its spins are Np 3.50 μB, with what they induce around them. The moments on Ag (0.14 μB) and I4 (0.20 μB) count as induced, and not as spins. Spin–orbit coupling is left out, and the functional describes the f moments of Np badly, so what follows may be far from the truth.", "The chief couplings in meV, each with the first atom's number of such neighbours: Np–Np +5.52 (2 at 4.26 Å), +1.27 (2 at 5.48 Å), +1.00 (2 at 8.51 Å), +1.85 (1 at 8.77 Å), +0.03 (4 at 9.35 Å), +1.19 (2 at 9.74 Å). They are chosen by strength, number and nearness, and the strongest left out is Np–Np +0.48 (2 at 12.22 Å).", "All of one atom's couplings add up to: Np +19.1 meV. The model fades them out between 7 and 14 Å, and each sum is of the faded ones, though the chief couplings are given whole.", "In the model this order is stable against every small turn, so no spiral, canting or other order lies lower.", "In a classical Monte Carlo (UppASD) it orders at 43 K, against 74 K in mean field. In one direction its order has next to no stiffness, since its layers or chains are hardly coupled or since couplings cancel, and a lone layer or chain of such spins never quite orders. So the Monte Carlo's figure is only an estimate: the temperature at which the order spreads across the finite sample that was simulated, or across one of its layers. Whether and where the real crystal orders would depend on its anisotropy and on quantum fluctuations, which are left out. The Curie–Weiss temperature is +74 K.", "Magnons, by UppASD's linear spin-wave theory without anisotropy: their band is 16 meV wide, and the stiffness D of ħω = Dq² is 33 meV Å², the geometric mean of three principal values that run from 4.1 to 110. That is an exchange stiffness A of 0.23 pJ/m. The higher magnons would be broadened by the electrons' spin flips.", "The remaining notes are on the crystal's structure and ground state.", "The crystal's relaxation moved far from the starting structure.", "The magnetic order is undecided, since the lowest states are too close to rank with confidence.", "The ground state's Fermi level lies about 0.3 eV below a gap of about 1.2 eV, with 1 hole between them for every 11 atoms. r²SCAN puts the filled 5f levels of neptunium too high and the empty ones too low, which can close a gap, and then makes its magnetic order unreliable.", "Spin–orbit coupling takes the ground state's density of states at the Fermi level from 0.33 to 0.47 per eV per atom."]}, "run_times": {"this_property": ["r²SCAN single point (11 atoms, 40 k-points, spin-polarised, light settings): 62 s on 4 vCPUs (Intel Xeon).", "r²SCAN single point with exchange couplings (11 atoms, 270 k-points, spin-polarised): 26 min on 32 vCPUs (Intel Xeon).", "UppASD, classical Heisenberg Monte Carlo temperature scan with the model's ground state and spin waves (2 spins and 54 couplings per cell, supercells of some thousands of spins): 15 s on 16 vCPUs (Intel Xeon).", "Together these used 14 vCPU-hours."]}}